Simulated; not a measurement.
{"series": "Permittivity and gap: anatase TiO₂ with 5 M for Ti in 8 formula units, with its cations in a quasi-random order, stress-free", "what_changes": "M", "about": "These values are gathered from the members' own records, and the series may have further members that aren't given here. A pair of members is compared in the methods that have both. The methods disagree on it if two put it in opposite orders, each by more than any stated margin, and it's otherwise too close to tell if one is within that margin. Signs are counted likewise. A percentage is null where the mean size is within the margin. Agreement between methods doesn't show that they're right.", "quantities": [{"quantity": "1000 over the mean static permittivity", "methods_and_checks": ["DFT in VASP at 0 K, in small ordered cells, from structures that the learned potential PET-MAD proposed. Each functional has its own relaxations. A ferroelectric cell's permittivity is that of one frozen domain. So a dopant or strain that makes it more polar can lower it here, and yet raise it at room temperature, by bringing the Curie point nearer. No such permittivity has a check against measurements. Of the checks against measurements that bear on such cells, r²SCAN+rVV10 passed 1 and missed 3, as the members' records say. It missed the check of changes with doping and alloying. A doped cell is one arrangement in one shape of cell, either of which can decide the sign of a change."], "members": [{"member": "Ge", "r²SCAN+rVV10": 60.0, "PBEsol": 56.7, "LDA": 61.2}, {"member": "Hf", "r²SCAN+rVV10": 48.0, "PBEsol": 45.7, "LDA": 49.6}, {"member": "Sn", "r²SCAN+rVV10": 66.9, "PBEsol": 64.3, "LDA": 69.0}, {"member": "Zr", "r²SCAN+rVV10": 41.0, "PBEsol": 39.5, "LDA": 43.8}], "agreement": {"margin": 0.6, "all methods": {"on_each_member's_sign": {"agree": 4, "disagree": 0}, "on_each_pair's_order": {"agree": 6, "disagree": 0}}, "PBEsol against r²SCAN+rVV10": {"on_each_member's_sign": {"agree": 4, "disagree": 0}, "on_each_pair's_order": {"agree": 6, "disagree": 0}, "mean_difference": -2.43, "mean_absolute_difference_as_percent_of_the_mean_size": 4.5, "mean_absolute_difference_in_changes_between_members_as_percent_of_their_mean_size": 6.4}, "LDA against r²SCAN+rVV10": {"on_each_member's_sign": {"agree": 4, "disagree": 0}, "on_each_pair's_order": {"agree": 6, "disagree": 0}, "mean_difference": 1.92, "mean_absolute_difference_as_percent_of_the_mean_size": 3.6, "mean_absolute_difference_in_changes_between_members_as_percent_of_their_mean_size": 5.9}}}, {"quantity": "the permittivity between fields of ±1 MV/cm along the most polarisable axis", "methods_and_checks": ["DFT in VASP at 0 K, in small ordered cells, from structures that the learned potential PET-MAD proposed. Each functional has its own relaxations. Of the checks against measurements that bear on such cells, r²SCAN+rVV10 passed none and missed 1, as the members' records say. A doped cell is one arrangement in one shape of cell, either of which can decide the sign of a change."], "members": [{"member": "Ge", "r²SCAN+rVV10": 18.3, "PBEsol": 19.5, "LDA": 17.8}, {"member": "Hf", "r²SCAN+rVV10": 22.9, "PBEsol": 24.1, "LDA": 22.1}, {"member": "Sn", "r²SCAN+rVV10": 16.0, "PBEsol": 16.8, "LDA": 15.5}, {"member": "Zr", "r²SCAN+rVV10": 27.3, "PBEsol": 28.5, "LDA": 25.4}], "agreement": {"margin": 0.8, "all methods": {"on_each_member's_sign": {"agree": 4, "disagree": 0}, "on_each_pair's_order": {"agree": 6, "disagree": 0}}, "PBEsol against r²SCAN+rVV10": {"on_each_member's_sign": {"agree": 4, "disagree": 0}, "on_each_pair's_order": {"agree": 6, "disagree": 0}, "mean_difference": 1.1, "mean_absolute_difference_as_percent_of_the_mean_size": 5.2, "mean_absolute_difference_in_changes_between_members_as_percent_of_their_mean_size": 3.1}, "LDA against r²SCAN+rVV10": {"on_each_member's_sign": {"agree": 4, "disagree": 0}, "on_each_pair's_order": {"agree": 6, "disagree": 0}, "mean_difference": -0.925, "mean_absolute_difference_as_percent_of_the_mean_size": 4.4, "mean_absolute_difference_in_changes_between_members_as_percent_of_their_mean_size": 11.7}}}, {"quantity": "the gap, in eV", "methods_and_checks": ["DFT in VASP at 0 K, in small ordered cells, from structures that the learned potential PET-MAD proposed. Each functional has its own relaxations, but for the hybrids and any G₀W₀, which are on the r²SCAN+rVV10 structures. Of the checks against measurements that bear on such cells, HSE06 passed 1 and missed none, as the members' records say. A doped cell is one arrangement in one shape of cell, either of which can decide the sign of a change."], "members": [{"member": "Ge", "r²SCAN+rVV10": 3.1, "PBEsol": 2.68, "LDA": 2.68, "HSE06": 4.41, "dielectric-dependent hybrid": 4.69}, {"member": "Hf", "r²SCAN+rVV10": 3.33, "PBEsol": 2.9, "LDA": 2.89, "HSE06": 4.53, "dielectric-dependent hybrid": 4.81}, {"member": "Sn", "r²SCAN+rVV10": 3.38, "PBEsol": 2.93, "LDA": 2.97, "HSE06": 4.65, "dielectric-dependent hybrid": 4.98}, {"member": "Zr", "r²SCAN+rVV10": 3.26, "PBEsol": 2.83, "LDA": 2.83, "HSE06": 4.44, "dielectric-dependent hybrid": 4.63}], "agreement": {"margin": 0.02, "all methods": {"on_each_member's_sign": {"agree": 4, "disagree": 0}, "on_each_pair's_order": {"agree": 5, "disagree": 1}}, "PBEsol against r²SCAN+rVV10": {"on_each_member's_sign": {"agree": 4, "disagree": 0}, "on_each_pair's_order": {"agree": 6, "disagree": 0}, "mean_difference": -0.432, "mean_absolute_difference_as_percent_of_the_mean_size": 13.2, "mean_absolute_difference_in_changes_between_members_as_percent_of_their_mean_size": 9.9}, "LDA against r²SCAN+rVV10": {"on_each_member's_sign": {"agree": 4, "disagree": 0}, "on_each_pair's_order": {"agree": 6, "disagree": 0}, "mean_difference": -0.425, "mean_absolute_difference_as_percent_of_the_mean_size": 13.0, "mean_absolute_difference_in_changes_between_members_as_percent_of_their_mean_size": 11.0}, "HSE06 against r²SCAN+rVV10": {"on_each_member's_sign": {"agree": 4, "disagree": 0}, "on_each_pair's_order": {"agree": 6, "disagree": 0}, "mean_difference": 1.24, "mean_absolute_difference_as_percent_of_the_mean_size": 37.9, "mean_absolute_difference_in_changes_between_members_as_percent_of_their_mean_size": 50.5}, "dielectric-dependent hybrid against r²SCAN+rVV10": {"on_each_member's_sign": {"agree": 4, "disagree": 0}, "on_each_pair's_order": {"agree": 5, "disagree": 1}, "mean_difference": 1.51, "mean_absolute_difference_as_percent_of_the_mean_size": 46.2, "mean_absolute_difference_in_changes_between_members_as_percent_of_their_mean_size": 87.9}}}]}